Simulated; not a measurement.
{"material": "amorphous Si₀.₇Hf₀.₃O₂ on GaN", "family": "amorphous insulators on GaN and silicon carbide", "design": {"channel": "GaN", "host": "Si", "guest": "Hf", "share": 0.3, "nitrogen": 0}, "what": "one cell of amorphous Si₀.₇Hf₀.₃O₂", "formula": "Hf11O74Si26", "method": "Quenched from the melt with the learned potential PET-MAD, which also gave the vibrations, and relaxed with its cell in r²SCAN (our DFT code). The gap with vibrations is from one snapshot, so its difference from the gap at rest is noisy. A gap is at Γ. It passes over one filled level for every 20 anions, and up to as many empty ones that are spread over fewer than ten atoms. The optical permittivity is from r²SCAN in VASP.", "check_against_measurements": {"summary": "Barriers for holes were compared with 18 photoemission values from three groups, mostly of simple oxides on GaN. A change of insulator within one group's values was 0.63 eV off, against 1.03 eV for predicting no change, but among the metal oxides alone it was hardly better than predicting no change. Barriers for electrons failed the same check (1.6 eV off, no better than no change), and oxynitrides, the interface's own dipole and the other properties are unchecked.", "properties": {"barrier for holes": {"bar": "missed, with an error in a change of 0.63 eV, where 0.5 was allowed and predicting no change gives 1.03", "least_change_taken_as_resolved": "0.65 eV"}}, "failed": {"barrier for electrons": "an error in a change of 1.63 eV, against a bar of 0.50 and 1.60 for predicting no change"}}, "caveats": ["The hybrid's gaps of these glasses can miss those of real films by about 2 eV either way. Silica's is 9.9 eV against a measured 8.9 (Afanas'ev and Stesmans, 2000), and MgO's barriers on GaN are 2.3 eV for holes and 0.1 for electrons, against a measured 1.2 and 2.8 (Supardan and colleagues, 2019)."], "caution": "Some of these results are doubtful; see the notes after them.", "quench_ps": 13.8, "partly_crystallised": false, "density_g_cm3": 3.949, "optical_permittivity_zz": 2.563, "gap_ev": {"r2scan": 5.24, "hse06": 6.398, "dielectric_dependent_pbe0": 8.569, "dielectric_dependent_pbe0_with_vibrations": 8.369}, "cations": {"Hf": {"anions_around": 5.273, "median_bond_angstrom": 1.991}, "Si": {"anions_around": 4.038, "median_bond_angstrom": 1.62}}, "largest_force_left_ev_angstrom": 0.042, "structure_from_learned_potential": {"lattice_angstrom": [[12.01, 0.0, 0.0], [0.0, 12.01, 0.0], [0.0, 0.0, 12.01]], "sites_fractional": [["Hf", 0.8997, 0.3608, 0.9191], ["O", 0.6613, 0.8299, 0.284], ["O", 0.7048, 0.1964, 0.8475], ["Si", 0.9679, 0.5283, 0.2], ["Si", 0.0435, 0.2799, 0.2207], ["Si", 0.1268, 0.6977, 0.1233], ["Si", 0.0764, 0.0719, 0.1073], ["O", 0.456, 0.5191, 0.5919], ["O", 0.0443, 0.7531, 0.4598], ["O", 0.1142, 0.0134, 0.9933], ["O", 0.1094, 0.2022, 0.1277], ["O", 0.921, 0.3339, 0.7604], ["Si", 0.844, 0.8437, 0.8467], ["O", 0.8451, 0.8524, 0.7081], ["Si", 0.738, 0.6031, 0.8634], ["O", 0.7089, 0.5865, 0.7306], ["O", 0.4414, 0.5639, 0.0494], ["O", 0.122, 0.689, 0.6801], ["O", 0.779, 0.0082, 0.316], ["O", 0.8381, 0.5099, 0.1723], ["Si", 0.1634, 0.0038, 0.664], ["O", 0.9353, 0.8161, 0.2849], ["O", 0.341, 0.6276, 0.3642], ["O", 0.9676, 0.2782, 0.5554], ["O", 0.4212, 0.8743, 0.9145], ["O", 0.7451, 0.1173, 0.0887], ["Si", 0.8702, 0.3238, 0.6371], ["O", 0.2462, 0.6495, 0.0861], ["Hf", 0.3249, 0.8377, 0.7892], ["O", 0.0416, 0.4303, 0.9522], ["Si", 0.3715, 0.5005, 0.332], ["O", 0.3279, 0.0971, 0.3269], ["O", 0.5635, 0.26, 0.6889], ["O", 0.5224, 0.0539, 0.9779], ["Si", 0.4451, 0.2155, 0.6458], ["Si", 0.5745, 0.7893, 0.1907], ["O", 0.6934, 0.3745, 0.2703], ["Hf", 0.0009, 0.7709, 0.6137], ["Hf", 0.9316, 0.9777, 0.2826], ["O", 0.1217, 1.0, 0.2163], ["O", 0.7492, 0.9328, 0.8825], ["O", 0.499, 0.2596, 0.2478], ["O", 0.2577, 0.4449, 0.0087], ["Hf", 0.2275, 0.2145, 0.7336], ["O", 0.0364, 0.4117, 0.198], ["O", 0.186, 0.552, 0.8347], ["Si", 0.8568, 0.1928, 0.0981], ["Hf", 0.6904, 0.9037, 0.6514], ["O", 0.4797, 0.748, 0.4717], ["O", 0.1009, 0.2597, 0.3397], ["O", 0.1512, 0.0776, 0.778], ["Hf", 0.0607, 0.1769, 0.4716], ["Hf", 0.2829, 0.9649, 0.2559], ["O", 0.454, 0.7728, 0.2483], ["Si", 0.7394, 0.4198, 0.1531], ["O", 0.4433, 0.1358, 0.5415], ["O", 0.5036, 0.475, 0.3205], ["Si", 0.0888, 0.8878, 0.9475], ["O", 0.1325, 0.7333, 0.254], ["O", 0.6871, 0.6107, 0.5266], ["O", 0.3593, 0.9618, 0.1108], ["O", 0.1825, 0.8472, 0.8618], ["Si", 0.3939, 0.7512, 0.3683], ["Si", 0.6735, 0.9398, 0.3628], ["O", 0.6349, 0.4666, 0.084], ["O", 0.2411, 0.5072, 0.6266], ["O", 0.566, 0.2909, 0.4379], ["O", 0.28, 0.9363, 0.6664], ["O", 0.1936, 0.3324, 0.8341], ["Si", 0.5677, 0.3526, 0.3185], ["Si", 0.4605, 0.943, 0.024], ["O", 0.5767, 0.7939, 0.6854], ["O", 0.0274, 0.6079, 0.1083], ["O", 0.9666, 0.8763, 0.891], ["O", 0.8055, 0.4976, 0.9076], ["O", 0.7745, 0.2285, 0.6379], ["Si", 0.0208, 0.7231, 0.3325], ["O", 0.0946, 0.8075, 0.0546], ["Hf", 0.6799, 0.0697, 0.9494], ["Hf", 0.5453, 0.6588, 0.5894], ["O", 0.9268, 0.2057, 0.9828], ["Si", 0.5748, 0.5806, 0.0489], ["O", 0.5636, 0.0149, 0.3548], ["Si", 0.2211, 0.6063, 0.717], ["O", 0.9765, 0.5953, 0.3177], ["O", 0.1762, 0.122, 0.582], ["O", 0.3127, 0.4776, 0.2131], ["O", 0.9914, 0.0455, 0.4176], ["Si", 0.3468, 0.4468, 0.5673], ["O", 0.059, 0.9294, 0.6312], ["O", 0.8102, 0.718, 0.8798], ["Si", 0.1676, 0.4409, 0.9091], ["O", 0.7005, 0.903, 0.4914], ["O", 0.8882, 0.6497, 0.6144], ["O", 0.6145, 0.6731, 0.1382], ["O", 0.3509, 0.3203, 0.6248], ["O", 0.618, 0.6163, 0.9257], ["O", 0.7961, 0.3246, 0.0733], ["O", 0.9153, 0.2311, 0.219], ["Hf", 0.478, 0.1524, 0.3782], ["O", 0.8184, 0.4412, 0.5962], ["O", 0.9424, 0.0509, 0.1269], ["Si", 0.6739, 0.1872, 0.7156], ["O", 0.5612, 0.8777, 0.0895], ["O", 0.3775, 0.1609, 0.751], ["O", 0.6496, 0.0553, 0.6943], ["Si", 0.7821, 0.5696, 0.6137], ["O", 0.3227, 0.4261, 0.4354], ["O", 0.3337, 0.6829, 0.7319], ["Si", 0.3167, 0.5332, 0.0901], ["O", 0.3044, 0.8509, 0.3728]]}, "structure_after_r2scan": {"lattice_angstrom": [[11.457, 0.141, 0.359], [0.141, 11.675, -0.014], [0.359, -0.014, 12.202]], "sites_fractional": [["Hf", 0.886, 0.3409, 0.9011], ["O", 0.6556, 0.8261, 0.285], ["O", 0.7268, 0.2292, 0.8401], ["Si", 0.9572, 0.5354, 0.2007], ["Si", 0.0452, 0.2783, 0.2096], ["Si", 0.1194, 0.7068, 0.1164], ["Si", 0.0847, 0.0642, 0.0943], ["O", 0.4593, 0.5084, 0.5695], ["O", 0.0567, 0.7395, 0.4599], ["O", 0.1263, 0.0101, 0.9781], ["O", 0.1062, 0.2019, 0.1053], ["O", 0.9484, 0.3257, 0.7464], ["Si", 0.8504, 0.8453, 0.8407], ["O", 0.8345, 0.858, 0.7056], ["Si", 0.7337, 0.6035, 0.8626], ["O", 0.6964, 0.5886, 0.7355], ["O", 0.433, 0.5384, 0.0465], ["O", 0.1337, 0.6884, 0.6852], ["O", 0.7659, 0.0203, 0.3271], ["O", 0.8209, 0.5238, 0.1816], ["Si", 0.1791, 0.9968, 0.6572], ["O", 0.9309, 0.8347, 0.3105], ["O", 0.3211, 0.6337, 0.3681], ["O", 0.0077, 0.2834, 0.5392], ["O", 0.4325, 0.8913, 0.9189], ["O", 0.7305, 0.1198, 0.1069], ["Si", 0.8999, 0.3211, 0.6246], ["O", 0.2461, 0.6545, 0.0786], ["Hf", 0.3676, 0.8366, 0.7835], ["O", 0.0253, 0.4158, 0.9462], ["Si", 0.3493, 0.5025, 0.3323], ["O", 0.2899, 0.1038, 0.3603], ["O", 0.5769, 0.2692, 0.6835], ["O", 0.5432, 0.0685, 0.9782], ["Si", 0.4622, 0.2065, 0.6457], ["Si", 0.5614, 0.7955, 0.1964], ["O", 0.6872, 0.3636, 0.2705], ["Hf", 0.0115, 0.767, 0.6126], ["Hf", 0.9302, 0.999, 0.2885], ["O", 0.1292, 0.0001, 0.2055], ["O", 0.7666, 0.9402, 0.9016], ["O", 0.4848, 0.2497, 0.2569], ["O", 0.2334, 0.4362, 0.0234], ["Hf", 0.2291, 0.2101, 0.7334], ["O", 0.0224, 0.412, 0.1908], ["O", 0.1909, 0.5527, 0.8463], ["Si", 0.856, 0.1802, 0.1037], ["Hf", 0.6777, 0.9107, 0.6497], ["O", 0.4613, 0.7493, 0.4785], ["O", 0.119, 0.2651, 0.3146], ["O", 0.1507, 0.0681, 0.7721], ["Hf", 0.112, 0.1759, 0.4494], ["Hf", 0.2868, 0.966, 0.2652], ["O", 0.4302, 0.8055, 0.2619], ["Si", 0.7387, 0.4179, 0.1575], ["O", 0.4797, 0.1128, 0.5515], ["O", 0.4877, 0.4756, 0.3103], ["Si", 0.1024, 0.8817, 0.9301], ["O", 0.1287, 0.7454, 0.2438], ["O", 0.682, 0.6193, 0.538], ["O", 0.3667, 0.9889, 0.1186], ["O", 0.2121, 0.8299, 0.8592], ["Si", 0.3704, 0.7603, 0.3828], ["Si", 0.6587, 0.9395, 0.3636], ["O", 0.6346, 0.459, 0.0843], ["O", 0.2421, 0.4931, 0.6407], ["O", 0.5408, 0.2974, 0.4413], ["O", 0.3022, 0.9268, 0.6658], ["O", 0.2075, 0.3282, 0.8404], ["Si", 0.5531, 0.3492, 0.3186], ["Si", 0.4719, 0.9597, 0.0259], ["O", 0.5451, 0.8111, 0.6947], ["O", 0.0192, 0.6137, 0.1064], ["O", 0.9863, 0.8677, 0.8603], ["O", 0.797, 0.4868, 0.8954], ["O", 0.8017, 0.221, 0.6272], ["Si", 0.02, 0.7297, 0.3366], ["O", 0.081, 0.8125, 0.0437], ["Hf", 0.7088, 0.093, 0.95], ["Hf", 0.5228, 0.6597, 0.597], ["O", 0.895, 0.1754, 0.969], ["Si", 0.5655, 0.575, 0.056], ["O", 0.5357, 0.0071, 0.3473], ["Si", 0.2313, 0.6009, 0.7263], ["O", 0.9695, 0.6024, 0.3161], ["O", 0.2012, 0.1167, 0.5812], ["O", 0.2857, 0.4825, 0.2198], ["O", 0.0102, 0.0587, 0.4123], ["Si", 0.3451, 0.4348, 0.5611], ["O", 0.0719, 0.9264, 0.6197], ["O", 0.8152, 0.7155, 0.8724], ["Si", 0.1608, 0.4353, 0.9145], ["O", 0.678, 0.9065, 0.4924], ["O", 0.8898, 0.6499, 0.6204], ["O", 0.5804, 0.6659, 0.1538], ["O", 0.3562, 0.3033, 0.6112], ["O", 0.6145, 0.626, 0.9392], ["O", 0.815, 0.3248, 0.0813], ["O", 0.9166, 0.2144, 0.224], ["Hf", 0.4571, 0.1513, 0.3917], ["O", 0.8269, 0.4391, 0.5985], ["O", 0.9429, 0.0424, 0.1199], ["Si", 0.6941, 0.1993, 0.7146], ["O", 0.564, 0.8796, 0.0927], ["O", 0.3874, 0.1557, 0.7516], ["O", 0.6646, 0.0626, 0.7161], ["Si", 0.7794, 0.5701, 0.6186], ["O", 0.3023, 0.4225, 0.4362], ["O", 0.3589, 0.6682, 0.7246], ["Si", 0.3007, 0.5262, 0.0935], ["O", 0.2729, 0.861, 0.3952]]}, "notes_on_the_results": {"known_limit": "Against 12 measured cases on GaN and SiC, ten of this method's conduction edges were within about 0.8 eV, as often high as low. MgO's was about 3 eV too low, and that of an oxide of Al and Ti 1.5 eV too high. So a change in the barrier for electrons between insulators was no better than predicting none. "}, "run_times": ["r²SCAN and HSE06 on the channel's crystal in our DFT code (4 atoms): 11 s on 16 vCPUs (Intel Xeon).", "melt, quench and vibrations of the glass with PET-MAD, 6 runs (111 atoms): 2,100 to 2,562 s each on 4 vCPUs (AMD EPYC).", "r²SCAN relaxation of the glass in our DFT code, 6 runs (111 atoms): 136 to 384 s each on 16 vCPUs (AMD EPYC, Intel Xeon).", "levels of the glass in our DFT code, once with HSE06 and twice with dielectric-dependent PBE0, 6 runs (111 atoms): 381 to 595 s each on 16 vCPUs (AMD EPYC, Intel Xeon).", "melt and quench of the insulator on the channel with PET-MAD, 10 runs (297 atoms): 703 to 1,660 s each on 16 vCPUs (AMD EPYC, Intel Xeon).", "r²SCAN relaxation of the stack in our DFT code, 10 runs (387 atoms): 395 to 1,138 s each on 16 vCPUs (AMD EPYC, Intel Xeon)."]}